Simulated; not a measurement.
{"formula": "Co6AgP4", "space_group": "P-6m2", "property": "magnetic moments under pressure", "method": {"name": "r²SCAN, from cells of slightly less and more volume with the shape and atoms relaxed, at 0 K", "program": "dft", "known_error": "In our tests of r²SCAN on three strongly magnetic metals, the net moment's fall with pressure was within 12% of the measured one in two of them, but three times too small in YFe₂, and in 29 crystals whose d ln m/d ln V was 1 or more, another meta-GGA found no magnetic order in half, and typically differed by a factor of two in the rest."}, "notes": ["The remaining notes are on the crystal's structure and ground state.", "r²SCAN puts the magnetic metals Cr, Fe and Co too low in energy beside many of their compounds, so one that has been made can seem unstable, most of all where that element is among its competing phases.", "r²SCAN can give a metal moments that are too large, or that the real one lacks, and can choose the wrong order."], "values": {"log_moment_slope_with_log_volume": 3.81, "hydrostatic_bulk_modulus_GPa": 218}, "structure": {"cell": {"a": 6.553, "c": 3.316}, "sites": [["Co", "3j", 0.5362, 0.4638, 0], ["Co", "3k", 0.1981, 0.8019, 0.5], ["Ag", "1a", 0, 0, 0], ["P", "1c", "1/3", "2/3", 0], ["P", "3k", 0.8131, 0.1869, 0.5]], "relaxed_in": "r²SCAN", "starting_structure": "a calculated one from the Open Quantum Materials Database"}, "ground_state": {"method": "r²SCAN", "program": "dft", "energy_above_hull_meV_per_atom": 56, "magnetic_order": "antiferromagnetic"}, "notes_on_the_results": {"notes": ["With 2% less and more volume (steps of 0.02 in ln V), and the shape and atoms relaxed, in the same magnetic order, the pressure changes by +4.58 and −4.15 GPa, which is a bulk modulus of 218 GPa. Each 1% of volume changes a by 0.32% and c by 0.36%.", "The integral of the spin density's size, which is 0.17 μB per atom, changes by −7.39% when squeezed and by +7.83% when stretched, so d ln m/d ln V is 3.81."]}, "run_times": {"this_property": ["r²SCAN relaxation in a fixed cell, 6 runs (22 atoms, 432 k-points, spin-polarised): from 91 s (2 steps) to 3.5 min (3 steps) on 16 vCPUs, summing to 16 min."]}}